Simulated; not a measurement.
{"formula": "Y2(CO3)3", "space_group": "I2_13", "property": "point defect", "of": {"defect": "interstitial O"}, "method": {"name": "DD-RSH-CAM supercell at one k-point, with the atoms held where r²SCAN left them after a search in PBEsol, and corrected for its size", "program": "VASP 6.6.1, with our DFT code for the band gap and the permittivities, and pydefect 0.10.1 for the correction"}, "notes": ["Each charge's spin was chosen at a k-point that splits degenerate levels, and in PBEsol unless another came close there, so a higher one may be the true one. Only its likeliest places were calculated, so a lower one may have been missed. Only the nearest neighbours are listed, so longer bonds may be left out.", "The remaining notes are on the crystal's structure and ground state.", "The gap in r²SCAN is typically 20 to 30% too narrow, by our tests."], "caution": "Some of these results are doubtful; see the notes after them.", "values": {"host_band_gap_eV": 10.45, "stable_charges": [2, 1, 0, -1, -2], "transition_levels": [{"charges": "+2/+1", "above_valence_band_eV": 1.8, "below_conduction_band_eV": 8.65}, {"charges": "+1/0", "above_valence_band_eV": 3.69, "below_conduction_band_eV": 6.77}, {"charges": "0/-1", "above_valence_band_eV": 5.71, "below_conduction_band_eV": 4.75}, {"charges": "-1/-2", "above_valence_band_eV": 6.38, "below_conduction_band_eV": 4.07}]}, "structure": {"cell": {"a": 9.12}, "sites": [["Y", "8a", 0.0281, 0.0281, 0.0281], ["C", "12b", 0.3371, 0, 0.25], ["O", "12b", 0.4778, 0, 0.25], ["O", "24c", 0.0032, 0.3723, 0.2694]], "relaxed_in": "r²SCAN", "starting_structure": "a guess, made by putting other elements into another crystal's structure, and relaxing or resizing it with learned potentials"}, "ground_state": {"method": "r²SCAN", "program": "our DFT code", "energy_above_hull_meV_per_atom": 0, "magnetic_order": "none"}, "notes_on_the_results": {"notes": ["Charges from +2 to −2 were calculated, in a supercell of 112 atoms whose images lie 12.9 Å apart. There, at one mean-value k-point, away from Γ, VASP relaxed 16 defect structures with PBEsol, and then, with r²SCAN, the best at each charge that the defect held. A relaxation stops, often at its first step in the second functional, once it is predicted to gain under 4 meV more in the first or 8 meV in the second, and that gain is counted. One that runs out of steps may have up to 50 meV left. The size correction (after Kumagai and Oba) uses a static permittivity of 7.4.", "VASP then ran DD-RSH-CAM on five of the defect's structures and on the perfect cell, with the atoms held. Those are the states that were stable in r²SCAN or might become so, and the hybrid hasn't tested any other charge. The valence-band top is the perfect cell's highest level, moved by r²SCAN's step from its k-point to the true top, and the gap of 10.5 eV is DD-RSH-CAM's by our DFT code. DD-RSH-CAM's share of exact exchange falls from 100% at short range to 38% at long range, which is the inverse of the crystal's electronic permittivity, and is half way between at 0.4 Å.", "As the Fermi level rises through the gap, the defect's charge goes from +2 to +1, then 0, then −1, then −2. (+2/+1) lies 1.80 eV above the valence-band top and 8.65 eV below the conduction-band bottom. (+1/0) lies 3.69 eV above the valence-band top and 6.77 eV below the conduction-band bottom. (0/−1) lies 5.71 eV above the valence-band top and 4.75 eV below the conduction-band bottom. (−1/−2) lies 6.38 eV above the valence-band top and 4.07 eV below the conduction-band bottom.", "At a charge of −2, it has 2 C at 1.46 Å, and 2 C atoms have moved 0.7 to 0.9 Å towards it. At a charge of −1, with one unpaired electron and 82% of the atoms' spin on one O, it has 1 C at 1.39 Å. At a charge of 0, it has 1 O at 1.43 Å. At a charge of +1, with one unpaired electron and 76% of the atoms' spin on one O, it has 1 O at 1.32 Å. At a charge of +2, it has 2 O at 1.41 to 1.51 Å, and one O atom has moved 1.4 Å off its site.", "At a charge of +2, DD-RSH-CAM leaves a force of 3.2 eV/Å, net of any in the perfect cell, on an atom, so that state might gain up to some tenths of an eV by relaxing.", "In the study in r²SCAN, the last hole at a charge of +2 is bound hardly more deeply, if at all, than one that traps itself in the perfect crystal, which gains 1.45 eV with its self-interaction avoided. So it may belong or pass to the host, and that charge may not be stable. In our tests on nine oxides of Zn, Cd or main-group metals, DD-RSH-CAM's gap was always wider than the measured one, by 0.7 eV on average. So this gap may be too wide, and levels may lie nearer one edge or both than is given."], "on_the_method": {"known_error": "This sort of defect wasn't checked systematically, but donors' levels deeper than 0.1 eV were 0.4 eV from measured ones on average, and anion vacancies' 0.2 eV."}}, "run_times": {"this_property": ["Our DFT code, r²SCAN DFPT permittivity and Born charges with their ground state (28 atoms, 3×3×3 k-mesh, further k-points of its own for the field's response): 14 s on 16 vCPUs (AMD EPYC).", "Our DFT code, RPA@r²SCAN dielectric matrix at one q-point with its ground state (28 atoms, 1 k-point, 1,582 empty bands, 150 eV screening cutoff): 41 s on 16 vCPUs (Intel Xeon).", "Our DFT code, DD-RSH-CAM single point (28 atoms, 3×3×3 k-mesh): 64 s on 16 vCPUs (Intel Xeon).", "Our DFT code, DD-RSH-CAM's screened stand-in single point with band energies (28 atoms, 3×3×3 k-mesh, bands at 3 k-points): 90 s on 16 vCPUs (Intel Xeon).", "Our DFT code, r²SCAN single point (28 atoms, 3×3×3 k-mesh): 11 s on 4 vCPUs (AMD EPYC).", "Our DFT code, HSE06 single point with band energies (28 atoms, 3×3×3 k-mesh, bands at 3 k-points): 75 s on 16 vCPUs (AMD EPYC).", "Our DFT code, r²SCAN single point with band energies (28 atoms, 4×4×4 k-mesh, bands at 4 k-points): 17 s on 4 vCPUs (AMD EPYC).", "Our DFT code, r²SCAN DFPT Γ-point phonons, permittivity and Born charges with their ground state (28 atoms, 3×3×3 k-mesh, further k-points of its own for the field's response): 43 s on 16 vCPUs (AMD EPYC).", "pydefect, finite-size charge corrections, 20 runs: 2 to 6 s each on 4 vCPUs, summing to 51 s.", "Its runs, timed or not, include those on the perfect crystal, and the semilocal search for the defect's structures."]}}